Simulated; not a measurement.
{"formula": "AuIn2", "space_group": "Fm-3m", "property": "Raman spectrum", "method": {"name": "harmonic modes at Γ, from force constants by perturbation theory in r²SCAN", "program": "The DFT code, with our own scripts for the modes and their symmetries", "known_error": "In our tests on 8 metals, half of 23 measured Raman lines were met within 2.1%, but three were 13 to 15% off."}, "notes": ["The lines' areas aren't calculated.", "The k-points can move a metal's low modes far: in our tests a denser mesh raised one by half in one metal, and made a large imaginary one real in another.", "The values leave out spin–orbit coupling."], "caution": "Some of these results are doubtful; see the notes after them.", "structure": {"cell": {"a": 6.571}, "sites": [["Au", "4a", 0, 0, 0], ["In", "8c", 0.25, 0.25, 0.25]], "relaxed_in": "r²SCAN", "starting_structure": "a measured one from the Crystallography Open Database"}, "values": {"lines_allowed_by_symmetry": 1, "strongest_line_cm-1": 115, "strongest_line_percent_of_area": null, "strongest_line_efficiency_1e-9_per_cm_per_sr": null, "total_efficiency_1e-9_per_cm_per_sr": null, "lines": [{"frequency_cm-1": 115, "symmetry": "T2g", "kinetic_energy_and_motion": "In 100%"}], "optical_modes_by_where_symmetry_allows_them": {"Raman": "T2g", "infrared": "T1u"}}, "ground_state": {"method": "r²SCAN", "program": "dft", "energy_above_hull_meV_per_atom": 0, "magnetic_order": "none"}, "notes_on_the_results": {"notes": ["In r²SCAN the crystal has no gap, so any laser would be in resonance.", "A separate calculation of its harmonic spectrum, by frozen waves, found no imaginary mode at its own wavevectors."]}, "run_times": {"this_property": ["r²SCAN DFPT Γ-point phonons with their ground state (3 atoms, 14×14×14 k-mesh): 92 s on 16 vCPUs (AMD EPYC)."]}}